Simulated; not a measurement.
{"formula": "C8H12Ag2FeN4O2S2", "space_group": "P2_1/c", "property": "Mössbauer parameters", "of": {"nucleus": "57Fe"}, "method": {"name": "r²SCAN+rVV10", "program": "dft", "known_error": "In our tests its isomer shifts missed 37 measured ones by 0.07 mm/s on average, and its splittings were typically a quarter off, but far more in FeSi, FeP and FeSe and where d orbitals are nearly degenerate."}, "notes": ["The parameters are for atoms at rest. Velocities are for the γ ray of 14.41 keV. The splitting has the sign of eQVzz, for the excited level's tabulated quadrupole moment Q of +160 mb (Stone, IAEA, INDC(NDS)-0833, 2021).", "The isomer shift is against α-iron, at room temperature, from the density at the nucleus by a straight line that is fitted to the measured shifts of 37 sites.", "The remaining notes are on the crystal's structure and ground state.", "r²SCAN+rVV10 puts Cu's and Ag's filled d levels too high, so such a compound's gap is typically 0.6 to 1.1 eV too narrow, and can close."], "caution": "The crystal's structure or ground state is in some doubt; see the notes after the results.", "values": {"sites": {"Fe": {"isomer_shift_mm_per_s": 0.42, "quadrupole_splitting_mm_per_s": 1.07, "Vzz_1e21_V_per_m2": 6.41, "asymmetry": 0.18, "Vzz_axis": "towards a neighbouring O"}}}, "structure": {"cell": {"a": 8.083, "b": 13.814, "c": 7.215, "beta": 117.41}, "sites": [["Ag", "4e", 0.4624, 0.228, 0.8435], ["Fe", "2a", 0, 0, 0], ["C", "4e", 0.0739, 0.6681, 0.0693], ["C", "4e", 0.2717, 0.1639, 0.2265], ["C", "4e", 0.3198, 0.5222, 0.1221], ["C", "4e", 0.3348, 0.6259, 0.5719], ["O", "4e", 0.0124, 0.5495, 0.7673], ["N", "4e", 0.1657, 0.102, 0.1438], ["N", "4e", 0.2078, 0.5762, 0.5364], ["H", "4e", 0.0266, 0.2194, 0.5386], ["H", "4e", 0.0092, 0.6148, 0.1265], ["H", "4e", 0.1835, 0.7073, 0.1987], ["H", "4e", 0.2346, 0.0168, 0.6786], ["H", "4e", 0.3758, 0.0259, 0.5452], ["H", "4e", 0.4331, 0.5608, 0.249], ["S", "4e", 0.1767, 0.6085, 0.9296]], "relaxed_in": "r²SCAN+rVV10", "starting_structure": "a measured one from the Crystallography Open Database"}, "ground_state": {"method": "r²SCAN+rVV10", "program": "dft", "energy_above_hull_meV_per_atom": 355, "magnetic_order": "none"}, "notes_on_the_results": {"notes": ["By Löwdin's projections, Fe's d orbitals hold 6.55 electrons, and dxy + dx²−y² − (dxz + dyz)/2 − dz² is +0.01, with z along the axis of Vzz. These counts move charge from anions to cations, so they compare only between sites with like neighbours, and to about 0.03 electron. A positive imbalance makes Vzz more positive, but uneven p orbitals, which aren't counted, often outweigh it.", "The remaining notes are on the crystal's structure and ground state.", "Its volume ends 13% smaller than in the measured structure from which it began. The calculation leaves out thermal and zero-point expansion.", "An atom of Fe has a shortest bond of 1.89 Å, against 2.10 in the starting structure. So it may have ended in a lower spin state than the real crystal's, and then the structure, moments and gap aren't the real one's."]}, "run_times": {"this_property": ["r²SCAN+rVV10 single point with electric field gradients (62 atoms, 60 k-points): 37 s on 16 vCPUs (AMD EPYC).", "r²SCAN+rVV10 single point (62 atoms, 60 k-points): 48 s on 16 vCPUs (AMD EPYC).", "Together these used 23 vCPU-minutes."]}}